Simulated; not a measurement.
{"series": "Ions by the loss of NH2 from B(NH2)X2, in the gas", "what_changes": "the ligand X", "about": "These values are gathered from the members' own records, and the series may have further members that aren't given here. A pair of members is compared in the methods that have both. The methods disagree on it if two put it in opposite orders, each by more than any stated margin, and it's otherwise too close to tell if one is within that margin. Signs are counted likewise. A percentage is null where the mean size is within the margin. Agreement between methods doesn't show that they're right.", "quantities": [{"quantity": "the threshold at 0 K of dissociative attachment, with the electron on what is lost, in eV", "methods_and_checks": ["A threshold is the least energy that an electron has to bring for the parts at rest, with no barrier or resonance calculated, and a negative one means that the step gives out energy. Single points in PySCF, in a triple-zeta basis with diffuse functions (quadruple zeta for CCSD(T)), on ωB97X-D3(BJ) structures, with a shared spin–orbit shift and, unless the value is vertical, zero-point energy. A member may never have been made. Each ion has the lowest form that any start reached. Other isomers weren't searched for, and may lie lower. Thresholds of attachment aren't checked against measurements."], "members": [{"member": "e⁻ + BH2(NH2) → BH2 + NH2⁻ (X = H)", "ωB97M-V": 5.44, "PBE0-D3(BJ)": 5.41, "r²SCAN-D4": 5.25, "B2GP-PLYP-D3(BJ)": 5.32, "CCSD(T)": 5.29}, {"member": "e⁻ + BMe2(NH2) → BMe2 + NH2⁻ (X = Me)", "ωB97M-V": 5.21, "PBE0-D3(BJ)": 5.13, "r²SCAN-D4": 4.96, "B2GP-PLYP-D3(BJ)": 5.11, "CCSD(T)": 5.09}, {"member": "e⁻ + BF2(NH2) → BF2 + NH2⁻ (X = F)", "ωB97M-V": 5.23, "PBE0-D3(BJ)": 5.15, "r²SCAN-D4": 5.0, "B2GP-PLYP-D3(BJ)": 5.12, "CCSD(T)": 5.08}, {"member": "e⁻ + BCl2(NH2) → BCl2 + NH2⁻ (X = Cl)", "ωB97M-V": 5.2, "PBE0-D3(BJ)": 5.11, "r²SCAN-D4": 4.92, "B2GP-PLYP-D3(BJ)": 5.08, "CCSD(T)": 5.03}, {"member": "e⁻ + B(NH2)(NHtBu)2 → B(NHtBu)2 + NH2⁻ (X = NHtBu, tert-butylamido)", "ωB97M-V": 4.6, "PBE0-D3(BJ)": 4.44, "r²SCAN-D4": 4.26, "B2GP-PLYP-D3(BJ)": 4.45}], "agreement": {"margin": 0.05, "all methods": {"on_each_member's_sign": {"agree": 5, "disagree": 0}, "on_each_pair's_order": {"agree": 7, "disagree": 0, "too_close_to_tell": 3}}, "PBE0-D3(BJ) against ωB97M-V": {"on_each_member's_sign": {"agree": 5, "disagree": 0}, "on_each_pair's_order": {"agree": 7, "disagree": 0, "too_close_to_tell": 3}, "mean_difference": -0.088, "mean_absolute_difference_as_percent_of_the_mean_size": 1.7, "mean_absolute_difference_in_changes_between_members_as_percent_of_their_mean_size": 15.8}, "r²SCAN-D4 against ωB97M-V": {"on_each_member's_sign": {"agree": 5, "disagree": 0}, "on_each_pair's_order": {"agree": 7, "disagree": 0, "too_close_to_tell": 3}, "mean_difference": -0.258, "mean_absolute_difference_as_percent_of_the_mean_size": 5.0, "mean_absolute_difference_in_changes_between_members_as_percent_of_their_mean_size": 20.5}, "B2GP-PLYP-D3(BJ) against ωB97M-V": {"on_each_member's_sign": {"agree": 5, "disagree": 0}, "on_each_pair's_order": {"agree": 7, "disagree": 0, "too_close_to_tell": 3}, "mean_difference": -0.12, "mean_absolute_difference_as_percent_of_the_mean_size": 2.3, "mean_absolute_difference_in_changes_between_members_as_percent_of_their_mean_size": 6.4}, "CCSD(T) against ωB97M-V": {"on_each_member's_sign": {"agree": 4, "disagree": 0}, "on_each_pair's_order": {"agree": 3, "disagree": 0, "too_close_to_tell": 3}, "mean_difference": -0.148, "mean_absolute_difference_as_percent_of_the_mean_size": 2.8, "mean_absolute_difference_in_changes_between_members_as_percent_of_their_mean_size": 20.3}}}, {"quantity": "the threshold at 0 K of dissociative ionisation, in eV", "methods_and_checks": ["A threshold is the least energy that an electron has to bring for the parts at rest, with no barrier or resonance calculated, and a negative one means that the step gives out energy. Single points in PySCF, in a triple-zeta basis with diffuse functions (quadruple zeta for CCSD(T)), on ωB97X-D3(BJ) structures, with a shared spin–orbit shift and, unless the value is vertical, zero-point energy. A member may never have been made. Each ion has the lowest form that any start reached. Other isomers weren't searched for, and may lie lower. The check that follows covers only the members that are marked as within it. On 16 measured thresholds of dissociative ionisation (of halomethanes, three hydrides and three carbonyls), ωB97M-V is off by a mean of 0.25 eV (2.1%), which passes the limit of 3% that was set beforehand, as do its trends."], "members": [{"member": "e⁻ + BH2(NH2) → BH2⁺ + NH2 + 2 e⁻ (X = H)", "ωB97M-V": 14.27, "PBE0-D3(BJ)": 14.38, "r²SCAN-D4": 14.33, "B2GP-PLYP-D3(BJ)": 14.17, "CCSD(T)": 14.22}, {"member": "e⁻ + BMe2(NH2) → BMe2⁺ + NH2 + 2 e⁻ (X = Me)", "ωB97M-V": 11.74, "PBE0-D3(BJ)": 11.74, "r²SCAN-D4": 11.6, "B2GP-PLYP-D3(BJ)": 11.75, "CCSD(T)": 11.88}, {"member": "e⁻ + BCl2(NH2) → BCl2⁺ + NH2 + 2 e⁻ (X = Cl)", "ωB97M-V": 13.07, "PBE0-D3(BJ)": 13.09, "r²SCAN-D4": 12.93, "B2GP-PLYP-D3(BJ)": 13.02, "CCSD(T)": 13.09}, {"member": "e⁻ + B(NH2)(NHtBu)2 → B(NHtBu)2⁺ + NH2 + 2 e⁻ (X = NHtBu, tert-butylamido)", "ωB97M-V": 9.93, "PBE0-D3(BJ)": 9.86, "r²SCAN-D4": 9.75, "B2GP-PLYP-D3(BJ)": 9.85}], "agreement": {"margin": 0.05, "all methods": {"on_each_member's_sign": {"agree": 4, "disagree": 0}, "on_each_pair's_order": {"agree": 6, "disagree": 0}}, "PBE0-D3(BJ) against ωB97M-V": {"on_each_member's_sign": {"agree": 4, "disagree": 0}, "on_each_pair's_order": {"agree": 6, "disagree": 0}, "mean_difference": 0.015, "mean_absolute_difference_as_percent_of_the_mean_size": 0.4, "mean_absolute_difference_in_changes_between_members_as_percent_of_their_mean_size": 3.9}, "r²SCAN-D4 against ωB97M-V": {"on_each_member's_sign": {"agree": 4, "disagree": 0}, "on_each_pair's_order": {"agree": 6, "disagree": 0}, "mean_difference": -0.1, "mean_absolute_difference_as_percent_of_the_mean_size": 1.1, "mean_absolute_difference_in_changes_between_members_as_percent_of_their_mean_size": 5.0}, "B2GP-PLYP-D3(BJ) against ωB97M-V": {"on_each_member's_sign": {"agree": 4, "disagree": 0}, "on_each_pair's_order": {"agree": 6, "disagree": 0}, "mean_difference": -0.055, "mean_absolute_difference_as_percent_of_the_mean_size": 0.5, "mean_absolute_difference_in_changes_between_members_as_percent_of_their_mean_size": 2.5}, "CCSD(T) against ωB97M-V": {"on_each_member's_sign": {"agree": 3, "disagree": 0}, "on_each_pair's_order": {"agree": 3, "disagree": 0}, "mean_difference": 0.0367, "mean_absolute_difference_as_percent_of_the_mean_size": 0.5, "mean_absolute_difference_in_changes_between_members_as_percent_of_their_mean_size": 7.5}}}, {"quantity": "the threshold at 0 K of dissociative attachment, with the electron on what remains, in eV", "methods_and_checks": ["A threshold is the least energy that an electron has to bring for the parts at rest, with no barrier or resonance calculated, and a negative one means that the step gives out energy. Single points in PySCF, in a triple-zeta basis with diffuse functions (quadruple zeta for CCSD(T)), on ωB97X-D3(BJ) structures, with a shared spin–orbit shift and, unless the value is vertical, zero-point energy. A member may never have been made. Each ion has the lowest form that any start reached. Other isomers weren't searched for, and may lie lower. Thresholds of attachment aren't checked against measurements."], "members": [{"member": "e⁻ + BH2(NH2) → BH2⁻ + NH2 (X = H)", "note": "The singlet of BH2⁻ lies too close to its triplet to be sure of its spin.", "ωB97M-V": 5.84, "PBE0-D3(BJ)": 5.55, "r²SCAN-D4": 5.29, "B2GP-PLYP-D3(BJ)": 5.82, "CCSD(T)": 5.75}, {"member": "e⁻ + BMe2(NH2) → BMe2⁻ + NH2 (X = Me)", "ωB97M-V": 5.82, "PBE0-D3(BJ)": 5.78, "r²SCAN-D4": 5.64, "B2GP-PLYP-D3(BJ)": 5.8, "CCSD(T)": 5.64}, {"member": "e⁻ + BCl2(NH2) → BCl2⁻ + NH2 (X = Cl)", "ωB97M-V": 4.44, "PBE0-D3(BJ)": 4.48, "r²SCAN-D4": 4.36, "B2GP-PLYP-D3(BJ)": 4.5, "CCSD(T)": 4.32}, {"member": "e⁻ + B(NH2)(NHtBu)2 → B(NHtBu)2⁻ + NH2 (X = NHtBu, tert-butylamido)", "ωB97M-V": 5.01, "PBE0-D3(BJ)": 4.92, "r²SCAN-D4": 4.73, "B2GP-PLYP-D3(BJ)": 4.98}], "agreement": {"margin": 0.05, "all methods": {"on_each_member's_sign": {"agree": 4, "disagree": 0}, "on_each_pair's_order": {"agree": 5, "disagree": 1}}, "PBE0-D3(BJ) against ωB97M-V": {"on_each_member's_sign": {"agree": 4, "disagree": 0}, "on_each_pair's_order": {"agree": 5, "disagree": 0, "too_close_to_tell": 1}, "mean_difference": -0.095, "mean_absolute_difference_as_percent_of_the_mean_size": 2.2, "mean_absolute_difference_in_changes_between_members_as_percent_of_their_mean_size": 20.8}, "r²SCAN-D4 against ωB97M-V": {"on_each_member's_sign": {"agree": 4, "disagree": 0}, "on_each_pair's_order": {"agree": 5, "disagree": 0, "too_close_to_tell": 1}, "mean_difference": -0.272, "mean_absolute_difference_as_percent_of_the_mean_size": 5.2, "mean_absolute_difference_in_changes_between_members_as_percent_of_their_mean_size": 30.1}, "B2GP-PLYP-D3(BJ) against ωB97M-V": {"on_each_member's_sign": {"agree": 4, "disagree": 0}, "on_each_pair's_order": {"agree": 5, "disagree": 0, "too_close_to_tell": 1}, "mean_difference": -0.0025, "mean_absolute_difference_as_percent_of_the_mean_size": 0.6, "mean_absolute_difference_in_changes_between_members_as_percent_of_their_mean_size": 5.4}, "CCSD(T) against ωB97M-V": {"on_each_member's_sign": {"agree": 3, "disagree": 0}, "on_each_pair's_order": {"agree": 2, "disagree": 0, "too_close_to_tell": 1}, "mean_difference": -0.13, "mean_absolute_difference_as_percent_of_the_mean_size": 2.4, "mean_absolute_difference_in_changes_between_members_as_percent_of_their_mean_size": 6.4}}}]}